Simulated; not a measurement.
{"formula": "BaNi3S3", "space_group": "P6_3/m", "property": "electric field gradients and quadrupole couplings", "method": {"name": "r²SCAN", "program": "our DFT code", "known_error": "In our tests on 74 crystals, none a known magnet or with a U, 83 quadrupole couplings lay typically 10% from the measured ones, but small ones can be far off, and in four salts with nearly degenerate d orbitals Fe's Mössbauer splittings were mostly 1.6 to 3 times too large."}, "notes": ["The gradients are for atoms at rest. Vzz is the tensor's principal value of largest size. A coupling is the size of eQVzz/h, for the isotope's tabulated quadrupole moment Q (Stone, IAEA, INDC(NDS)-0833, 2021).", "The gradient at Ni is less sure than the known error says. In our repeats of gradients over 0.3 × 10²¹ V/m² that passed our other checks, our DFT code's and VASP's sizes differed by over a quarter at 17 of 48 sites of Ni and 12 of 44 of Ir, against 4% of all others.", "The gradients are those of the magnetic state, whose order, uneven filling of the orbitals or slight distortion can give a site a gradient or an asymmetry that the structure's symmetry forbids. Where it makes a site's atoms differ, the largest is given. An NQR line leaves out the hyperfine field of that order, which would split it.", "The remaining notes are on the crystal's structure and ground state.", "r²SCAN can give a metal moments that are too large, or that the real one lacks, and can choose the wrong order."], "caution": "Some of these results are doubtful; see the notes after them.", "values": {"sites": {"Ba": {"Vzz_1e21_V_per_m2": 8.06, "asymmetry": 0.0, "isotope": "137Ba", "quadrupole_coupling_size_MHz": 46.0, "highest_NQR_line_MHz": 23.0}, "Ni": {"Vzz_1e21_V_per_m2": -4.75, "asymmetry": 0.4, "isotope": "61Ni", "quadrupole_coupling_size_MHz": 18.6, "highest_NQR_line_MHz": 9.55}, "S": {"Vzz_1e21_V_per_m2": -6.69, "asymmetry": 0.16, "Vzz_axis": "at right angles to c", "isotope": "33S", "quadrupole_coupling_size_MHz": 11.2, "highest_NQR_line_MHz": 5.64}}}, "structure": {"cell": {"a": 8.392, "c": 4.137}, "sites": [["Ba", "2c", "1/3", "2/3", 0.25], ["Ni", "6h", 0.0339, 0.2066, 0.25], ["S", "6h", 0.3418, 0.282, 0.25]], "relaxed_in": "r²SCAN", "starting_structure": "a calculated one from the Alexandria database"}, "ground_state": {"method": "r²SCAN", "program": "our DFT code", "energy_above_hull_meV_per_atom": 72, "magnetic_order": "antiferromagnetic", "kind_of_order_is_decided_in_this_method": false}, "notes_on_the_results": {"notes": ["By Löwdin's projections, S's p orbital along the axis of Vzz holds 1.66 electrons, and the two across it 1.55 each on average. These counts move charge from anions to cations, so they compare only between sites with like neighbours, and to about 0.03 electron. In our tests an imbalance of under 0.2 electron followed the gradient poorly.", "At Ba and Ni, a coarser mesh of k-points may change the gradient by up to a quarter, or by 0.04 × 10²¹ V/m² where it is small.", "The remaining notes are on the crystal's structure and ground state.", "The magnetic order is undecided, since the lowest states are too close to rank with confidence.", "Against the structure on which the magnetic orders were first compared, the lowest one's relaxation strains the crystal by up to 1.3% and shifts atoms by up to 0.06 Å."]}, "run_times": {"this_property": ["Our DFT code, r²SCAN single point with electric field gradients, 2 runs (14 atoms, spin-polarised): 1.7 min (432 k-points) and 2.2 min (960 k-points) on 16 vCPUs (AMD EPYC).", "Our DFT code, r²SCAN single point (14 atoms, 432 k-points, spin-polarised): 72 s on 16 vCPUs (AMD EPYC).", "Together these used 82 vCPU-minutes."]}}